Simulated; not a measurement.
{"formula": "Tl2Cd2(SO4)3", "space_group": "P2_13", "property": "the elastic constants, and the bulk, shear and Young's moduli", "method": {"name": "small strains, starting from the crystal as relaxed in SCAN", "program": "VASP 6.6.1", "run_in": "SCAN", "as_run": ["VASP strained the relaxed crystal, in SCAN."], "in_general": "The cell is strained slightly along each independent direction, its atoms are relaxed, and the elastic constants are read from the stresses, in the ground state's own method and magnetic order. The moduli are Hill's means for a dense polycrystal at 0 K. They say how a perfect crystal gives at first, and nothing of when it yields or breaks. Our DFT code, VASP or ABINIT gives the forces and stresses, and our own scripts fit the constants to them. Outside our DFT code they also relax the atoms, and they correct VASP's stress for its cutoff."}, "notes": ["VASP strained the relaxed crystal, in SCAN."], "caution": "Some of these results are doubtful; see the notes after them.", "structure": {"cell": {"a": 10.368}, "sites": [["Tl", "4a", 0.054, 0.054, 0.054], ["Tl", "4a", 0.8185, 0.8185, 0.8185], ["Cd", "4a", 0.3305, 0.3305, 0.3305], ["Cd", "4a", 0.586, 0.586, 0.586], ["S", "12b", 0.0127, 0.2256, 0.376], ["O", "12b", 0.0056, 0.5922, 0.1727], ["O", "12b", 0.009, 0.0686, 0.7475], ["O", "12b", 0.0277, 0.8171, 0.2244], ["O", "12b", 0.0874, 0.8514, 0.7458]], "relaxed_in": "SCAN", "starting_structure": "a measured one from the Crystallography Open Database"}, "values": {"bulk_modulus_in_GPa": 41, "shear_modulus_in_GPa": 20, "Young's_modulus_in_GPa": 52}, "notes_on_the_results": {"notes": ["Elastic constants in GPa (atoms relaxed under strains of about 1%): C₁₁ = 76.4, C₁₂ = 24.0, C₄₄ = 17.2.", "A polycrystal, by Hill's mean: bulk modulus 41.5 GPa, shear modulus 20.4 GPa, Young's modulus 52.5 GPa, Poisson's ratio 0.29.", "The constants are rough, as a strained cell's atoms didn't fully settle."], "on_the_method": {"caveats": ["The constants are rough, as a strained cell's atoms didn't fully settle."]}}, "run_times": {"this_calculation": ["The learned potential PET-OMat, finite-difference Hessian to precondition DFT's relaxation, 3 runs (76 atoms): 17 to 50 s each on 4 vCPUs, summing to 1.9 min.", "VASP, SCAN relaxation in a fixed cell for the elastic constants, unconverged, 2 runs (76 atoms, 3×3×3 k-mesh, 26 steps): 8.1 to 8.8 h each on 32 vCPUs (AMD EPYC).", "VASP, SCAN single point for the elastic constants, 2 runs (76 atoms, 3×3×3 k-mesh): 45 to 51 min each on 16 vCPUs (AMD EPYC).", "VASP, SCAN relaxation in a fixed cell for the elastic constants (76 atoms, 3×3×3 k-mesh, 10 steps): 3.3 h on 16 vCPUs (AMD EPYC).", "Together these used 618 vCPU-hours."]}}